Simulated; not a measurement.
{"material": "amorphous SiO₂/largely crystalline HfO₂ with an oxide layer of 50% V and 50% Zr", "family": "dipole layers between amorphous silica and largely crystalline hafnia", "design": {"dopant": "V", "codopant": "Zr", "share": 50}, "added_cations_1e14_per_cm2": {"V": 3.63, "Zr": 3.63}, "method": "Learned potentials made this structure. NEP89 quenched the two films, and PET-MAD relaxed them, and then, with every mass set to 25 u, melted the middle of the stack at 5000 K, held it at 3200 K for 4.5 ps, cooled it to 1400 K in 9 ps and then to 100 K, and relaxed it. r²SCAN at 500 eV (PAW, Γ point, dipole correction) then relaxed it for up to 12 steps, towards 0.12 eV/Å. Atoms tagged 0 stayed where the potentials put them, and those tagged 2 moved as one body. The undoped stacks' and crystalline oxides' values were calculated beforehand in the DFT code, with the same PAW files. A threshold shift is the vacuum step of a blank, which is the same stack with a layer of HfO₂, less this stack's.", "check_against_measurements": "This method missed its check: for six elements, differences between mean shifts were 0.32 V off, where 0.25 was allowed and predicting no change gives 0.44. That supports a large change's direction, and not its size. The other quantities are unchecked. No measured shift was compared for V. No measured shift was compared for Zr.", "limits": "There is no silicon channel, gate metal or fixed charge, and the layer was put at the interface by hand. The potentials have no explicit long-range electrostatics. PET-MAD's energies favour large dipoles more than r²SCAN's do, so it probably exaggerates differences between layers. The slab's free faces can set its gap. The melt's height is fixed by an assumed volume for each oxide, which the added thickness mostly repeats.", "note": "This is one small glass. Its step scatters from glass to glass by 0.6 to 1.2 V, depending on the layer, so only the mean of many is a prediction. A state's shares are as the DFT code divides it among the atoms, and another division would give other shares.", "zero_of_the_shifts": "The blank only adds HfO₂ to HfO₂, which should shift nothing, yet its vacuum step lies 0.26 ± 0.05 V from that of the stack with no layer, for an unknown cause. So the zero of these shifts is unsure by about that much, and those from the blank were mostly more negative than the measured ones. This layer's mean shift is negative from the blank and positive from the stack with no layer, so the calculation doesn't show which way it moves a threshold.", "threshold_shift_of_all_cells_V": {"mean": -0.211, "standard_error": 0.069, "cells": 127, "mean_from_the_stack_with_no_layer": 0.052}, "r2SCAN": {"vacuum_step_hafnia_less_silica_eV": -1.053, "slab_gap_eV": 2.141, "highest_filled_state_shares": {"Si": 0.0, "O": 0.96, "Hf": 0.04, "V": 0.0, "Zr": 0.0}, "lowest_empty_state_shares": {"Si": 0.01, "O": 0.28, "Hf": 0.01, "V": 0.68, "Zr": 0.01}, "threshold_shift_V": -0.859, "largest_force_left_eV_per_angstrom": 0.093, "dopants": {"V": {"effective_coordination_number": 3.93, "oxygen_bond_angstrom": 1.722, "share_of_its_oxygens_on_Si": 0.19, "share_of_its_oxygens_on_Hf": 0.5}, "Zr": {"effective_coordination_number": 4.73, "oxygen_bond_angstrom": 2.046, "share_of_its_oxygens_on_Si": 0.25, "share_of_its_oxygens_on_Hf": 0.55}}, "Si_O_Si_bridges": 44, "oxygens_on_one_Si": 8, "O_O_bonds": 0}, "structure_from_the_learned_potentials": {"cell_angstrom": [10.5, 10.5, 30.0], "elements": "Si Si O O O O Si Si O Si Si Si O O Si O O O O O Si Si Si O Si Si O O Si Si O Si O O O O O Si Si O O O O O O O O O O O Si O Si O O O Si O O O Si O O O O O O O O Si Si O O O O O O O O Hf Hf O Hf Hf O O Hf O O Hf Hf O O O Hf O O O O O O O Hf O O Hf Hf Hf Hf O O Hf Hf O O O Hf Hf O O O O O O Hf O O Hf Hf O O O O Hf O O Hf O O O Hf O Hf O O V Zr O V O O O O V V Zr O O O O Zr O Zr O O O O O O O", "tags": "01010001011101111101010101100000111011110001101110110101101000011001101012222211222222211221121212121111111222211221222111212212121221111122111111111111111111111111111111", "positions_angstrom": [[0.085, 1.847, 6.513], [0.966, 8.0, 9.457], [5.733, 1.923, 9.175], [1.584, 3.988, 11.319], [9.48, 2.924, 5.881], [9.494, 8.159, 6.452], [8.336, 3.964, 6.508], [0.924, 5.527, 14.065], [6.788, 7.422, 6.223], [3.061, 3.467, 11.525], [6.936, 2.002, 10.23], [6.113, 10.305, 12.325], [6.843, 3.628, 5.934], [4.274, 7.206, 12.507], [5.3, 7.553, 11.296], [3.004, 2.316, 12.689], [8.472, 9.612, 18.055], [9.693, 8.177, 13.207], [8.656, 5.58, 6.404], [9.996, 0.001, 12.12], [0.212, 9.227, 6.804], [0.046, 3.884, 11.764], [4.4, 2.756, 8.78], [10.216, 2.683, 12.797], [8.275, 7.118, 6.884], [8.9, 7.01, 9.873], [0.907, 8.57, 10.988], [4.267, 8.167, 5.441], [3.259, 9.254, 6.192], [3.869, 7.798, 8.56], [1.657, 8.867, 6.08], [5.261, 3.991, 6.195], [7.149, 4.745, 12.941], [8.469, 5.728, 10.758], [2.436, 5.671, 13.554], [4.216, 2.88, 5.57], [2.234, 8.053, 18.918], [4.247, 1.628, 13.52], [9.994, 8.94, 11.763], [3.572, 2.998, 10.098], [1.594, 2.156, 5.964], [10.28, 0.24, 6.317], [2.362, 7.375, 8.988], [4.662, 8.054, 9.919], [7.035, 8.603, 15.954], [8.092, 7.309, 8.505], [8.339, 1.585, 9.548], [6.197, 8.802, 11.78], [6.912, 3.561, 10.706], [3.715, 9.208, 7.762], [7.134, 5.024, 11.346], [8.842, 8.374, 10.758], [5.203, 6.975, 6.12], [6.068, 6.18, 10.959], [8.313, 3.641, 8.089], [1.033, 1.373, 15.461], [6.127, 4.098, 14.044], [0.012, 2.103, 8.114], [10.431, 6.748, 9.406], [4.516, 6.73, 7.56], [3.172, 1.799, 6.24], [5.078, 5.465, 5.495], [3.427, 1.845, 7.852], [4.084, 4.648, 11.899], [9.84, 3.561, 10.319], [3.462, 0.288, 5.684], [4.916, 3.97, 7.807], [4.616, 0.3, 12.647], [6.8, 0.915, 11.41], [9.313, 2.744, 8.982], [3.944, 5.733, 13.091], [0.502, 9.185, 8.422], [3.15, 9.378, 16.961], [4.241, 4.288, 22.746], [1.764, 2.533, 24.504], [4.573, 6.038, 24.558], [9.823, 2.53, 24.558], [1.765, 6.035, 24.504], [10.269, 0.634, 19.072], [4.55, 5.694, 18.346], [3.13, 9.534, 23.031], [7.013, 9.536, 24.502], [5.718, 7.784, 24.132], [0.467, 4.28, 24.133], [4.241, 0.786, 22.747], [1.713, 7.785, 22.545], [0.466, 7.781, 24.132], [8.168, 9.723, 20.734], [6.967, 0.947, 16.14], [0.469, 0.781, 24.134], [8.381, 9.534, 23.03], [5.932, 6.107, 16.834], [3.07, 5.993, 16.881], [9.493, 0.782, 22.746], [3.991, 2.455, 19.117], [6.964, 7.781, 22.545], [2.879, 2.514, 20.825], [1.764, 9.533, 24.504], [8.169, 2.578, 20.935], [7.015, 6.036, 24.505], [6.867, 3.783, 15.414], [4.882, 7.654, 18.841], [6.801, 4.159, 20.426], [2.54, 0.759, 18.776], [5.04, 0.718, 18.82], [9.443, 5.947, 18.832], [1.568, 4.32, 20.484], [3.13, 6.037, 23.031], [5.716, 0.784, 24.133], [4.572, 9.534, 24.558], [7.011, 2.533, 24.502], [3.926, 9.467, 19.129], [1.198, 7.642, 20.568], [9.824, 6.032, 24.556], [1.713, 4.284, 22.548], [9.167, 2.665, 17.118], [8.38, 2.531, 23.032], [8.381, 6.032, 23.03], [4.57, 2.537, 24.559], [5.642, 9.408, 20.46], [5.518, 2.533, 20.633], [2.947, 9.642, 20.886], [9.491, 4.28, 22.747], [5.537, 3.808, 18.373], [3.131, 2.536, 23.03], [6.963, 0.783, 22.546], [8.132, 4.29, 18.852], [5.716, 4.285, 24.134], [9.426, 2.5, 19.2], [6.961, 4.285, 22.548], [7.963, 6.02, 20.89], [1.713, 0.786, 22.546], [9.492, 7.783, 22.744], [6.409, 7.492, 20.435], [0.822, 6.991, 14.85], [2.996, 4.443, 18.993], [6.562, 0.791, 20.353], [0.341, 4.009, 18.666], [4.242, 7.786, 22.744], [9.823, 9.531, 24.557], [1.382, 0.732, 20.483], [2.634, 6.091, 20.985], [1.883, 7.7, 17.009], [7.528, 7.208, 18.732], [0.381, 2.537, 20.682], [0.114, 8.645, 14.681], [1.652, 4.406, 17.103], [9.961, 7.898, 19.288], [7.236, 7.14, 17.0], [2.956, 2.734, 17.191], [3.867, 1.169, 14.997], [10.436, 5.208, 12.796], [7.539, 1.574, 18.791], [9.349, 9.576, 19.404], [7.555, 10.145, 15.327], [0.03, 1.039, 13.776], [0.898, 4.443, 15.258], [6.895, 10.266, 13.758], [9.262, 10.277, 14.905], [5.474, 2.696, 13.496], [7.288, 2.852, 17.122], [0.312, 8.845, 16.407], [2.59, 0.841, 16.474], [5.437, 5.708, 20.288], [8.601, 6.302, 16.662], [4.951, 5.225, 14.249], [1.241, 9.657, 14.037], [0.378, 9.519, 20.843], [0.598, 6.213, 17.614], [0.16, 5.834, 20.474]]}, "structure_after_r2SCAN": {"cell_angstrom": [10.5, 10.5, 30.0], "elements": "Si Si O O O O Si Si O Si Si Si O O Si O O O O O Si Si Si O Si Si O O Si Si O Si O O O O O Si Si O O O O O O O O O O O Si O Si O O O Si O O O Si O O O O O O O O Si Si O O O O O O O O Hf Hf O Hf Hf O O Hf O O Hf Hf O O O Hf O O O O O O O Hf O O Hf Hf Hf Hf O O Hf Hf O O O Hf Hf O O O O O O Hf O O Hf Hf O O O O Hf O O Hf O O O Hf O Hf O O V Zr O V O O O O V V Zr O O O O Zr O Zr O O O O O O O", "tags": "01010001011101111101010101100000111011110001101110110101101000011001101012222211222222211221121212121111111222211221222111212212121221111122111111111111111111111111111111", "positions_angstrom": [[0.085, 1.847, 6.513], [0.974, 8.012, 9.46], [5.733, 1.923, 9.175], [1.576, 4.06, 11.26], [9.48, 2.924, 5.881], [9.494, 8.159, 6.452], [8.336, 3.964, 6.508], [0.898, 5.623, 14.012], [6.788, 7.422, 6.223], [3.047, 3.542, 11.496], [6.923, 2.068, 10.236], [6.068, 10.406, 12.334], [6.843, 3.628, 5.934], [4.233, 7.299, 12.481], [5.293, 7.639, 11.301], [2.971, 2.42, 12.687], [8.338, 9.765, 17.979], [9.619, 8.308, 13.158], [8.656, 5.58, 6.404], [10.006, 0.102, 12.021], [0.212, 9.227, 6.804], [0.038, 3.992, 11.703], [4.4, 2.756, 8.78], [10.17, 2.816, 12.753], [8.275, 7.118, 6.884], [8.908, 7.043, 9.865], [0.9, 8.6, 10.984], [4.267, 8.167, 5.441], [3.259, 9.254, 6.192], [3.869, 7.798, 8.56], [1.657, 8.867, 6.08], [5.261, 3.991, 6.195], [7.184, 4.766, 12.921], [8.48, 5.771, 10.759], [2.43, 5.71, 13.55], [4.216, 2.88, 5.57], [2.042, 8.238, 18.888], [4.215, 1.73, 13.513], [9.976, 9.031, 11.704], [3.587, 3.013, 10.103], [1.594, 2.156, 5.964], [10.28, 0.24, 6.317], [2.362, 7.375, 8.988], [4.67, 8.08, 9.9], [7.061, 8.661, 15.855], [8.092, 7.309, 8.505], [8.335, 1.617, 9.59], [6.158, 8.915, 11.761], [6.878, 3.645, 10.652], [3.715, 9.208, 7.762], [7.136, 5.084, 11.338], [8.837, 8.434, 10.705], [5.203, 6.975, 6.12], [6.09, 6.274, 11.015], [8.313, 3.641, 8.089], [0.996, 1.462, 15.375], [6.112, 4.175, 14.002], [0.012, 2.103, 8.114], [10.439, 6.761, 9.419], [4.516, 6.73, 7.56], [3.172, 1.799, 6.24], [5.078, 5.465, 5.495], [3.427, 1.845, 7.852], [4.056, 4.744, 11.841], [9.843, 3.622, 10.268], [3.462, 0.288, 5.684], [4.916, 3.97, 7.807], [4.568, 0.387, 12.655], [6.768, 1.034, 11.455], [9.313, 2.744, 8.982], [3.922, 5.815, 13.048], [0.502, 9.185, 8.422], [3.037, 9.507, 16.931], [3.999, 4.447, 22.706], [1.522, 2.692, 24.464], [4.331, 6.197, 24.517], [9.581, 2.69, 24.518], [1.522, 6.194, 24.464], [10.097, 0.778, 19.035], [4.401, 5.826, 18.295], [2.888, 9.694, 22.99], [6.771, 9.695, 24.462], [5.476, 7.943, 24.092], [0.225, 4.439, 24.093], [3.999, 0.945, 22.707], [1.471, 7.944, 22.505], [0.224, 7.94, 24.092], [7.959, 9.865, 20.665], [6.928, 1.026, 16.112], [0.227, 0.94, 24.093], [8.139, 9.693, 22.99], [5.775, 6.244, 16.767], [2.934, 6.135, 16.841], [9.251, 0.941, 22.706], [3.819, 2.612, 19.092], [6.721, 7.94, 22.505], [2.672, 2.664, 20.78], [1.522, 9.692, 24.464], [7.949, 2.724, 20.9], [6.773, 6.196, 24.465], [6.808, 3.889, 15.393], [4.706, 7.795, 18.791], [6.613, 4.314, 20.391], [2.368, 0.911, 18.726], [4.863, 0.873, 18.781], [9.275, 6.088, 18.758], [1.378, 4.468, 20.436], [2.888, 6.196, 22.991], [5.474, 0.943, 24.093], [4.33, 9.693, 24.517], [6.769, 2.692, 24.462], [3.749, 9.614, 19.1], [0.986, 7.784, 20.52], [9.582, 6.191, 24.515], [1.471, 4.443, 22.507], [9.023, 2.81, 17.11], [8.138, 2.69, 22.992], [8.139, 6.191, 22.99], [4.328, 2.696, 24.519], [5.437, 9.558, 20.422], [5.319, 2.692, 20.59], [2.746, 9.818, 20.849], [9.249, 4.439, 22.707], [5.391, 3.952, 18.332], [2.888, 2.695, 22.99], [6.721, 0.942, 22.506], [7.984, 4.429, 18.85], [5.474, 4.444, 24.094], [9.257, 2.64, 19.193], [6.719, 4.445, 22.508], [7.738, 6.193, 20.846], [1.471, 0.945, 22.506], [9.25, 7.942, 22.703], [6.219, 7.643, 20.373], [0.803, 7.105, 14.764], [2.839, 4.596, 18.962], [6.365, 0.941, 20.319], [0.199, 4.126, 18.628], [4.0, 7.945, 22.704], [9.581, 9.691, 24.517], [1.195, 0.872, 20.437], [2.421, 6.252, 20.932], [1.765, 7.839, 16.978], [7.358, 7.355, 18.646], [0.182, 2.683, 20.669], [0.083, 8.742, 14.599], [1.508, 4.545, 17.075], [9.772, 8.036, 19.237], [7.126, 7.214, 16.922], [2.828, 2.889, 17.145], [3.852, 1.304, 15.004], [10.447, 5.334, 12.71], [7.379, 1.685, 18.771], [9.168, 9.722, 19.359], [7.557, 10.243, 15.303], [0.03, 1.149, 13.676], [0.79, 4.562, 15.216], [6.858, 10.351, 13.754], [9.236, 10.431, 14.824], [5.45, 2.782, 13.453], [7.152, 2.951, 17.105], [0.199, 8.96, 16.325], [2.525, 0.983, 16.445], [5.248, 5.856, 20.238], [8.483, 6.32, 16.646], [4.961, 5.324, 14.178], [1.219, 9.734, 13.955], [0.169, 9.664, 20.793], [0.479, 6.353, 17.59], [-0.046, 5.966, 20.426]]}, "run_times": ["melt and quench of 2 cells with the learned potential PET-MAD, 64 runs (170 atoms): 2,926 to 6,431 s each on 4 vCPUs (AMD EPYC, Intel Xeon).", "r²SCAN relaxation, 128 runs (170 atoms): 110 to 1,240 s each on 16 vCPUs (AMD EPYC, Intel Xeon).", "HSE06 single point, 3 runs (170 atoms): 637 to 2,384 s each on 16 vCPUs (AMD EPYC, Intel Xeon)."]}